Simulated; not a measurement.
{"formula": "Sc8HfZr2", "space_group": "C2/m", "property": "magnetic ground state among collinear orders", "method": {"name": "r²SCAN", "program": "dft", "known_error": "On metals with no moment on V to Ni or in an f shell in our tests, it told rightly whether a magnet has a net moment or is an antiferromagnet in 4 of 7, gave moments to 7 of 18 that have no magnetic order, and made weak magnets' moments several times too large. Its competing phases and elements may have used any of our builds. Put on one zero, their energies agreed within 0.13 meV per atom in nine of ten, but about one magnetic run in fifty ended in another state."}, "notes": ["The moments are spins alone, and a site's is that within a sphere whose radius is about 0.4 of its atom's shortest bond.", "A label such as Sc1 counts that element's sites, in the structure's order.", "The values with spin–orbit coupling rest on a further run, with no atom moved and the spins started along c. All the others leave it out."], "caution": "Some of these results are doubtful; see the notes after them.", "values": {"magnetic_order": "antiferromagnetic", "kind_of_order_is_decided_in_this_method": true, "net_moment_μB_per_formula_unit": 0.0, "site_moments_μB": {"Sc1": [0.19, -0.19], "Sc2": [0.06, -0.06], "Sc3": [0.47, -0.47], "Sc4": [0.21, -0.21], "Hf": [0.13, -0.13], "Zr": [0.15, -0.15]}, "with_spin_orbit": {"sizes_of_spin_moments_μB": {"Sc": {"from": 0.06, "to": 0.48}}}, "without_it_on_the_same_k_points": {"sizes_of_spin_moments_μB": {"Sc": {"from": 0.06, "to": 0.48}}}, "list_of_orders": [{"order": "the ground state's order (spins opposed in all of the Sc1–Sc1 pairs at 3.15 Å, none of the Sc3–Sc3 pairs at 3.24 Å and all at 5.64 Å)", "energy_meV_per_magnetic_atom": -3.1}, {"order": "spins opposed in half of the Sc3–Sc3 pairs at 3.24 Å and half at 5.64 Å (0.3 μB on only 1/4 of the Sc)", "energy_meV_per_magnetic_atom": -0.6}, {"order": "spins opposed in half of the Sc3–Sc3 pairs at 3.24 Å, half of the Sc2–Sc3 pairs at 3.24 Å, none at 4.59 Å and half of the Sc3–Sc3 pairs at 5.64 Å (0.3 μB on only 1/4 of the Sc)", "energy_meV_per_magnetic_atom": -0.6}, {"order": "parallel spins (0.3 μB on only 1/4 of the Sc)", "energy_meV_per_magnetic_atom": 0}]}, "structure": {"cell": {"a": 16.64, "b": 4.592, "c": 7.253, "beta": 104.92}, "sites": [["Sc", "4i", 0.0873, 0, 0.4495], ["Sc", "4i", 0.1758, 0, 0.9051], ["Sc", "4i", 0.2748, 0, 0.3643], ["Sc", "4i", 0.3692, 0, 0.8247], ["Hf", "2a", 0, 0, 0], ["Zr", "4i", 0.4568, 0, 0.2671]], "relaxed_in": "r²SCAN", "starting_structure": "a calculated one from the Alexandria database"}, "ground_state": {"method": "r²SCAN", "program": "dft", "energy_above_hull_meV_per_atom": 79}, "notes_on_the_results": {"notes": ["By their coarse meshes of k-points, the list's energies can be several meV off.", "Spins are parallel out to 4.59 Å, and opposed in all of the Sc3–Sc3 pairs at 5.62 Å and in all at 7.25 Å. That leaves out the Sc atoms with smaller moments. DFT often gives a metal weak moments that the real one lacks, so this one's may not be real.", "This is the lowest state found from 13 collinear starts. The list's distances and energies, per magnetic atom, are from rougher runs with fewer k-points, on the structure relaxed from parallel spins. With the two compared states relaxed and with the full k-points, this state lies 4.1 meV per magnetic atom below parallel spins. The list leaves out further states, from −0.2 up. The atoms that count as magnetic here are 1/4 of the Sc."]}}